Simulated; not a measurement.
{"formula": "BaSrGaGeN", "space_group": "P2_1/m", "property": "electronic permittivity and Born charges", "method": {"name": "HSE06 perturbation theory, with the ions held, on the structure from r²SCAN+rVV10", "program": "dft", "known_error": "In our tests of HSE06 on 19 crystals without moments, the electronic permittivity was typically 2% from the measured one, and at worst 35% too low."}, "notes": ["The structure's stability wasn't tested in HSE06."], "caution": "Some of these results are doubtful; see the notes after them.", "values": {"electronic_permittivity": null, "refractive_index": null, "principal_refractive_indices": null, "birefringence": null, "reflectance_below_the_gap": null, "electronic_polarisability_Å3_per_formula_unit": null, "electronic_permittivity_tensor": null, "born_charges_e": null}, "structure": {"cell": {"a": 7.057, "b": 4.111, "c": 9.007, "beta": 108.74}, "sites": [["Ba", "2e", 0.2078, 0.25, 0.4621], ["Sr", "2e", 0.1854, 0.25, 0.881], ["Ga", "2e", 0.5362, 0.25, 0.236], ["Ge", "2e", 0.6692, 0.25, 0.8103], ["N", "2e", 0.8179, 0.25, 0.3172]], "relaxed_in": "r²SCAN+rVV10", "starting_structure": "a calculated one from the Open Quantum Materials Database"}, "ground_state": {"method": "r²SCAN+rVV10", "program": "dft", "energy_above_hull_meV_per_atom": 19, "magnetic_order": "none"}, "notes_on_the_results": {"notes": ["The numbers that follow are only as calculated, and are too unsure to count as results. The response to a field didn't converge with the k-points of our usual mesh, and no finer one was run. The DFT code puts the error of ε∞ at 0.62.", "Electronic permittivity ε∞, with the ions held: 16.08 along b, and from 8.62 to 9.33 in the plane of a and c, with a mean of 11.34. Well below the gap and above the vibrations, the mean gives a refractive index of 3.367, and the birefringence is 1.074.", "Born charges in e, as means over directions: Ba +2.89 (principal values +2.41, +2.78 and +3.48), Sr +2.22, Ga +1.95 (principal values +0.48, +1.53 and +3.85), Ge −3.13 (principal values −4.81, −2.64 and −1.96), N −3.93 (principal values −5.05, −3.61 and −3.13).", "Where the gap without exact exchange is narrow or closed, as it is here, HSE06's electronic permittivity can be far off.", "The remaining notes are on the crystal's structure and ground state.", "In r²SCAN+rVV10, a gap as narrow as this crystal's is often half the real one, or less."]}, "run_times": {"this_property": ["HSE06 single point (10 atoms, 36 k-points): 16 s on 16 vCPUs (Intel Xeon).", "HSE06 DFPT permittivity and Born charges with their ground state (10 atoms, 36 k-points, 896-point k-mesh for the field's response in a reduced basis, 12-point k-mesh for the exact exchange in that response): 47 min on 32 vCPUs (Intel Xeon).", "Together these used 25 vCPU-hours."]}}